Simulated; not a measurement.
{"formula": "Zr5Al2Te2", "space_group": "Cmce", "property": "electric field gradients and quadrupole couplings", "method": {"name": "r²SCAN", "program": "dft", "known_error": "In our tests on 74 crystals, 83 quadrupole couplings of various elements lay typically 10% from the measured ones, and within 25% four times in five, though small ones can be far off."}, "notes": ["The gradients are for atoms at rest. Vzz is the tensor's principal value of largest size. A coupling is the size of eQVzz/h, for the isotope's tabulated quadrupole moment Q (Stone, IAEA, INDC(NDS)-0833, 2021). A site's number counts its element's sites in the structure's order.", "Spin–orbit coupling is left out, which can move the gradients at and beside Te. In our tests it moved some heavy elements' by next to nothing, and Bi's in Bi₂Se₃ by over half."], "caution": "Some of these results are doubtful; see the notes after them.", "structure": {"cell": {"a": 14.483, "b": 7.417, "c": 7.351}, "sites": [["Zr", "4a", 0, 0, 0], ["Zr", "16g", 0.128, 0.1662, 0.3325], ["Al", "8f", 0, 0.1266, 0.6256], ["Te", "8d", 0.2049, 0, 0]], "relaxed_in": "r²SCAN", "starting_structure": "a guess, made by putting other elements into another crystal's structure, and relaxing or resizing it with learned potentials"}, "values": {"sites": {"Zr1": {"Vzz_1e21_V_per_m2": 12.7, "asymmetry": 0.11, "isotope": "91Zr", "quadrupole_coupling_size_MHz": 54.0, "highest_NQR_line_MHz": 16.2}, "Zr2": {"Vzz_1e21_V_per_m2": 1.95, "asymmetry": 0.75, "isotope": "91Zr", "quadrupole_coupling_size_MHz": 8.28, "highest_NQR_line_MHz": 2.28}, "Al": {"Vzz_1e21_V_per_m2": 0.6, "asymmetry": 0.43, "Vzz_axis": "towards a neighbouring Al", "isotope": "27Al", "quadrupole_coupling_size_MHz": 2.13, "highest_NQR_line_MHz": 0.617}, "Te": {"Vzz_1e21_V_per_m2": -1.88, "asymmetry": 0.04}}}, "ground_state": {"method": "r²SCAN", "program": "dft", "energy_above_hull_meV_per_atom": 0, "magnetic_order": "none"}, "notes_on_the_results": {"notes": ["By Löwdin's projections, Al's p orbital along the axis of Vzz holds 0.79 electrons, and the two across it 0.91 each on average. These counts move charge from anions to cations, so they compare only between sites with like neighbours, and to about 0.03 electron. In our tests an imbalance of under 0.2 electron followed the gradient poorly.", "At Zr1, Zr2 and Te, a coarser mesh of k-points may change the gradient by up to a quarter, or by 0.04 × 10²¹ V/m² where it is small."]}, "run_times": {"this_property": ["r²SCAN single point with electric field gradients, 2 runs (18 atoms): 14 s (256 k-points) and 24 s (504 k-points) on 16 vCPUs (AMD EPYC).", "r²SCAN single point (18 atoms, 256 k-points): 28 s on 16 vCPUs (AMD EPYC).", "Together these used 18 vCPU-minutes."]}}